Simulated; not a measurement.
{"formula": "Ce2MnCoSb2O2", "space_group": "Pm", "property": "magnetic ground state among collinear orders", "method": {"name": "r²SCAN", "program": "dft", "known_error": "On compounds of Ce, Yb and the actinides in our tests, it told rightly whether a magnet has a net moment or is an antiferromagnet in 29 of 41, and gave moments to 30 of 43 that have no magnetic order. Its competing phases and elements may have used any of our builds. Put on one zero, their energies agreed within 0.13 meV per atom in nine of ten, but about one magnetic run in fifty ended in another state."}, "notes": ["The moments are spins alone, and a site's is that within a sphere whose radius is about 0.4 of its atom's shortest bond.", "A label such as Ce1 counts that element's sites, in the structure's order.", "The values with spin–orbit coupling rest on a further run, with no atom moved and the spins started along c. All the others leave it out. A small change in Ce's spin doesn't show that the coupling matters little.", "r²SCAN leaves the 4f electron of trivalent Ce at the Fermi level, which can make an insulator a metal. A partly filled 4f shell has several states in r²SCAN, and a calculation can end in one that is up to 0.1 eV per atom above the lowest.", "Plain r²SCAN's moments in the antiferromagnetic metals that we tested were about right where the measured ones are large, but 1 to 2 μB too high where those are about 2 μB or less. Plain r²SCAN also gives moments, small or large, to many metals that have no magnetic order.", "The moment on Ce is the spin alone, without the orbital moment, which opposes the spin and is usually larger."], "caution": "Some of these results are doubtful; see the notes after them.", "structure": {"cell": {"a": 4.109, "b": 4.103, "c": 9.446, "beta": 91.35}, "sites": [["Ce", "1a", 0, 0, 0], ["Ce", "1b", 0.4877, 0.5, 0.7523], ["Mn", "1a", 0.4659, 0, 0.3742], ["Co", "1b", 0.0187, 0.5, 0.3755], ["Sb", "1a", 0.9768, 0, 0.5527], ["Sb", "1b", 0.5158, 0.5, 0.1958], ["O", "1a", 0.4983, 0, 0.8755], ["O", "1b", 0.997, 0.5, 0.8745]], "relaxed_in": "r²SCAN", "starting_structure": "a calculated one from the Open Quantum Materials Database"}, "values": {"magnetic_order": "antiferromagnetic", "kind_of_order_is_decided_in_this_method": true, "net_moment_μB_per_formula_unit": 0.0, "site_moments_μB": {"Ce1": [0.79, -0.79], "Ce2": [0.79, -0.79], "Mn": [3.86, -3.86], "Co": [1.88, -1.88], "Sb2": [0.04, -0.04]}, "with_spin_orbit": {"sizes_of_spin_moments_μB": {"Ce": 0.77, "Mn": 3.87, "Co": 1.9}}, "without_it_on_the_same_k_points": {"sizes_of_spin_moments_μB": {"Ce": 0.79, "Mn": 3.86, "Co": 1.89}}, "list_of_orders": [{"order": "the ground state's order (spins opposed in half of the Co–Mn pairs at 2.86 Å, half of the Mn–Mn pairs at 4.05 Å, half of the Ce–Ce pairs at 3.73 Å and 3/4 of the Ce–Mn pairs at 4.09 Å)", "energy_meV_per_magnetic_atom": -15.3}, {"order": "parallel spins", "energy_meV_per_magnetic_atom": 0}, {"order": "spins opposed in none of the Co–Mn pairs at 2.86 Å, none of the Mn–Mn pairs at 4.05 Å, all of the Ce–Ce pairs at 3.73 Å and none of the Ce–Mn pairs at 4.09 Å", "energy_meV_per_magnetic_atom": 1.7}, {"order": "Ce and Mn opposed to Co (spins opposed in all of the Co–Mn pairs at 2.86 Å, none of the Mn–Mn pairs at 4.05 Å, none of the Ce–Ce pairs at 3.73 Å and none of the Ce–Mn pairs at 4.09 Å)", "energy_meV_per_magnetic_atom": 28}, {"order": "Ce opposed to Mn and Co (spins opposed in none of the Co–Mn pairs at 2.86 Å, none of the Mn–Mn pairs at 4.05 Å, none of the Ce–Ce pairs at 3.73 Å and all of the Ce–Mn pairs at 4.09 Å)", "energy_meV_per_magnetic_atom": 34}, {"order": "Ce and Co opposed to Mn (spins opposed in all of the Co–Mn pairs at 2.86 Å, none of the Mn–Mn pairs at 4.05 Å, none of the Ce–Ce pairs at 3.73 Å and all of the Ce–Mn pairs at 4.09 Å)", "energy_meV_per_magnetic_atom": 54}]}, "ground_state": {"method": "r²SCAN", "program": "dft", "energy_above_hull_meV_per_atom": 46}, "notes_on_the_results": {"notes": ["By their coarse meshes of k-points, the list's energies can be several meV off.", "The crystal's relaxation began in space group P-4m2 with 8 atoms in the primitive cell, and didn't keep that symmetry.", "Mn and Co spins are parallel out to 2.75 Å, and opposed in all of the Co–Mn pairs at 3.06 Å and in half of the Co–Co pairs at 4.11 Å. Ce spins are opposed in half of the Ce1–Ce2 pairs at 3.73 Å and in half of the Ce1–Ce1 pairs at 4.11 Å.", "This is the lowest state found from 12 collinear starts. The list's distances and energies, per Ce or Mn or Co atom, are from rougher runs with fewer k-points, on the structure to which parallel spins first relaxed. With the two compared states relaxed and with the full k-points, this state lies 30 meV per Ce or Mn or Co atom below parallel spins. The list leaves out further states, from +6.4 up.", "Parallel spins gain 17.3 meV per Ce or Mn or Co atom by a distortion that changes the crystal's symmetry, to which an opposed order led, and the comparison allows for that. Much of that gain may come from another filling of the f orbitals, and not from the atoms' moves.", "Spin–orbit coupling takes the ground state's density of states at the Fermi level from 0.44 to 0.65 per eV per atom. So large a change may come from a sharp peak, and is then unreliable."]}}